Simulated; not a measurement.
{"formula": "V3Ga", "space_group": "P4/mmm", "property": "orbital make-up of the electronic states", "method": {"name": "r²SCAN, with Löwdin's projections of the states", "program": "our DFT code", "known_error": "In our tests on 61 crystals, our DFT code and VASP agreed within 0.05 eV on a centre and 1 point on a share nine times in ten, but another choice of orbitals often changes a share by 10 to 60% of itself, and typically moves a centre by 0.1 eV, or by 0.3 for an early metal's d and 0.7 for a metal's p."}, "notes": ["Our DFT code projects the states on free atoms' orbitals, made orthogonal by Löwdin's method, and our own script averages over energy, so counts and shares are approximate.", "A shell's centre is the mean energy of the middle 80% of its filled states, over all its element's atoms, and its marks are the means around their 10% and 90% points. Its count includes its share of the bonds, so a formally empty shell has one too.", "Energies are from the Fermi level, and states are counted down to −17 eV. A shell may have gaps between its marks, so its centre is a mean and needn't be a level. Weight in a distant band can pull a mark far out, and the centre too.", "Densities of states are of both spins, and are converged to about 5%, except beside narrow peaks and in dips. Those at the Fermi level are averaged over about 0.1 eV, so beside a steep edge they take in its tail.", "The rest of the states lies in shells that aren't named, such as most elements' outer s, or in no orbital, as between the atoms. Most metals' empty p shells aren't projected on, so their neighbours' counts and shares take in part of that weight.", "The remaining notes are on the crystal's structure and ground state.", "r²SCAN can give a metal moments that are too large, or that the real one lacks, and can choose the wrong order."], "caution": "The crystal's structure or ground state is in some doubt; see the notes after the results.", "structure": {"cell": {"a": 4.144, "c": 3.218}, "sites": [["V", "1a", 0, 0, 0], ["V", "2e", 0, 0.5, 0.5], ["Ga", "1c", 0.5, 0.5, 0]], "relaxed_in": "r²SCAN", "starting_structure": "a calculated one from the Alexandria database"}, "values": {"filled_shells": {"V 3d": {"electrons_per_atom": 3.9, "centre_eV": -1.59, "lower_mark_eV": -3.4, "upper_mark_eV": -0.5}, "Ga 4s": {"electrons_per_atom": 1.2, "centre_eV": -7.24, "lower_mark_eV": -8.7, "upper_mark_eV": -4.4}, "Ga 4p": {"electrons_per_atom": 2.7, "centre_eV": -2.94, "lower_mark_eV": -5.5, "upper_mark_eV": -0.9}}, "states_at_the_fermi_level_per_eV_per_atom": 0.55, "mean_states_per_eV_per_atom_in_ranges_from_the_fermi_level": {"−1.5 to 0 eV": 1.15, "−0.3 to 0 eV": 0.49, "0 to 0.3 eV": 0.59, "0 to 1.5 eV": 0.84}, "shares_at_the_fermi_level_percent": {"V 3d": 89, "Ga 4p": 3, "the rest": 7}, "states_at_the_fermi_level_per_eV_per_atom_of_its_element": {"V 3d": 0.65, "Ga 4s": 0.003, "Ga 4p": 0.075}}, "ground_state": {"method": "r²SCAN", "program": "our DFT code", "energy_above_hull_meV_per_atom": 45, "magnetic_order": "antiferromagnetic"}, "notes_on_the_results": {"notes": ["Within 1.5 eV of the Fermi level the density of states, per eV and atom and averaged over about 0.1 eV, is highest (1.84) at −0.70 eV. It stays above half of that from −1.88 to −0.38 eV, which reaches beyond those 1.5 eV. Within 1.5 eV of the Fermi level it is lowest (0.47) at −0.15 eV.", "The remaining notes are on the crystal's structure and ground state.", "The crystal lies 45 meV per atom above another structure of this formula, one from our own calculations in space group Fm-3m.", "Another structure of this formula, one from the Materials Project in space group Pm-3n, lies 16 meV per atom below the crystal."]}, "run_times": {"this_property": ["Our DFT code, r²SCAN single point with density of states (8 atoms, 486 k-points, 2,560-point k-mesh for the density of states, spin-polarised): 38 s on 16 vCPUs (Intel Xeon)."]}}